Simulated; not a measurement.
{"formula": "NaBS2O8", "space_group": "P2/c", "property": "point defect", "of": {"defect": "Ca on Na's site"}, "method": {"name": "HSE06 supercell at one k-point, with the atoms held where r²SCAN left them after a search in PBEsol, and corrected for its size", "program": "VASP 6.6.1, with our DFT code for the band gap and the permittivities, and pydefect 0.10.1 for the correction"}, "notes": ["Charges from +1 to −1 were calculated, in a supercell of 96 atoms whose images lie 11.0 Å apart. There, at one mean-value k-point, away from Γ, VASP relaxed 14 defect structures with PBEsol, and then, with r²SCAN, the best at each charge that the defect held. A relaxation stops, often at its first step in the second functional, once it is predicted to gain under 4 meV more in the first or 8 meV in the second, and that gain is counted. One that runs out of steps may have up to 50 meV left. The size correction (after Kumagai and Oba) uses a static permittivity of 3.4 to 5.9 by axis.", "This Ca has its usual valence at a charge of +1, so at −1 the last electrons may be trapped on the host's atoms beside it. Only the nearest neighbours are listed, so longer bonds may be left out.", "The remaining notes are on the crystal's structure and ground state.", "The gap in r²SCAN is typically 20 to 30% too narrow, by our tests."], "caution": "Some of these results are doubtful; see the notes after them.", "values": {"host_band_gap_eV": 8.24, "stable_charges": [1, -1], "transition_levels": [{"charges": "+1/-1", "above_valence_band_eV": 4.99, "below_conduction_band_eV": 3.25}]}, "structure": {"cell": {"a": 5.513, "b": 7.535, "c": 7.77, "beta": 108.78}, "sites": [["Na", "2e", 0, 0.066, 0.25], ["B", "2f", 0.5, 0.5457, 0.25], ["S", "4g", 0.3685, 0.2746, 0.0051], ["O", "4g", 0.1628, 0.1535, 0.9927], ["O", "4g", 0.3224, 0.4422, 0.1038], ["O", "4g", 0.3257, 0.3406, 0.8111], ["O", "4g", 0.3747, 0.2121, 0.4131]], "relaxed_in": "r²SCAN", "starting_structure": "a calculated one from the Materials Project"}, "ground_state": {"method": "r²SCAN", "program": "our DFT code", "energy_above_hull_meV_per_atom": 0, "magnetic_order": "none"}, "notes_on_the_results": {"notes": ["VASP then ran HSE06 on three of the defect's structures and on the perfect cell, with the atoms held. Those are the states that were stable in r²SCAN or might become so, and the hybrid hasn't tested any other charge. The valence-band top is the perfect cell's highest level, moved by r²SCAN's step from its k-point to the true top, and the gap of 8.2 eV is HSE06's by our DFT code.", "As the Fermi level rises through the gap, the defect's charge goes from +1 to −1. (+1/−1) lies 4.99 eV above the valence-band top and 3.25 eV below the conduction-band bottom. It takes more than one electron at once (negative U), and there the charge 0 lies 1.09 eV higher.", "Counting from the valence-band top, the study from r²SCAN's energies, in the same gap, has (+1/−1) at 4.83 eV.", "At a charge of +1, it has 6 O at 2.32 to 2.45 Å, where Na had 6 O at 2.32 to 2.53 Å. At a charge of −1, it has 5 O at 2.24 to 2.59 Å, where Na had 6 O at 2.32 to 2.53 Å (of which 2 O are now 2.85 to 3.10 Å away), and lies 1.0 Å off the site, and 2 O atoms have moved 1.0 to 1.2 Å off their sites.", "At a charge of −1, HSE06 leaves a force of 1.1 eV/Å, net of any in the perfect cell, on an atom, so that state might gain up to some tenths of an eV by relaxing.", "HSE06 often makes so wide a gap too narrow, by a few tenths of an eV or, in the widest, by over 2 eV, so levels may lie further from one edge or both than is given, and one just inside the true gap may be missed."], "on_the_method": {"known_error": "Twenty donors' levels were 0.13 eV from measured ones on average, but the eight deeper than 0.1 eV were 0.3 off and the worst 1.2."}}, "run_times": {"this_property": ["Our DFT code, r²SCAN single point (24 atoms, 36 k-points): 21 s on 4 vCPUs (Intel Xeon).", "Our DFT code, HSE06 single point (24 atoms, 20 k-points): 26 s on 16 vCPUs (AMD EPYC).", "Our DFT code, r²SCAN single point with band energies (24 atoms, 72 k-points, bands at 4 k-points): 4 s on 16 vCPUs (AMD EPYC).", "Our DFT code, r²SCAN DFPT Γ-point phonons, permittivity and Born charges with their ground state (24 atoms, 36 k-points, further k-points of its own for the field's response): 44 s on 16 vCPUs (AMD EPYC).", "pydefect, finite-size charge corrections, 15 runs: 2 to 5 s each on 4 vCPUs, summing to 42 s.", "Its runs, timed or not, include those on the perfect crystal, and the semilocal search for the defect's structures."]}}